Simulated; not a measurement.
{"formula": "RbCoRhS3", "space_group": "P2_1/m", "property": "effective masses", "method": {"name": "r²SCAN without spin–orbit coupling or phonons, as the bare bands' conductivity masses, averaged over each edge's carriers at 300 K", "program": "The DFT code and BoltzTraP2 26.3.1"}, "notes": ["A carrier's mass is the harmonic mean over directions.", "The distance to the next band is the least at one k-point, among the states within 0.1 eV of the edge.", "The masses are averaged over magnetic domains.", "The moments are held in their order, which a real crystal may have lost at 300 K. Another order, even of nearly the same energy, can halve or double a heavy mass.", "The remaining notes are on the crystal's structure and ground state.", "A non-collinear magnetic order, of which none was calculated, may be lower.", "r²SCAN's large moments can open a gap in a chalcogenide or pnictide of Fe, Co or Ni that is really a metal, as FeSe is, though a real gap may also be over twice as wide.", "r²SCAN can choose the wrong magnetic order, or give one to a crystal that really has none."], "caution": "Some of these results are doubtful; see the notes after them.", "values": {"electron_mass_mₑ": 4.7, "electron_masses_by_direction_mₑ": {"at 4° from [101]": 2.1, "along b": 8.4, "at 3° from [10−1]": 20}, "electron_density_of_states_mass_mₑ": 4.9, "effective_density_of_conduction_states_at_300_K_per_cm3": 2.7e+20, "distance_to_the_next_conduction_band_of_its_spin_eV": 0.12, "hole_mass_mₑ": 4.5, "hole_masses_by_direction_mₑ": {"at 18° from the normal to the ab plane": 2.6, "along b": 4.8, "at 18° from a": 12}, "hole_density_of_states_mass_mₑ": 7.2, "effective_density_of_valence_states_at_300_K_per_cm3": 4.9e+20, "distance_to_the_next_valence_band_of_its_spin_eV": 0.01}, "structure": {"cell": {"a": 8.352, "b": 3.648, "c": 9.323, "beta": 115.1}, "sites": [["Rb", "2e", 0.2346, 0.25, 0.2524], ["Co", "2e", 0.0846, 0.25, 0.5998], ["Rh", "2e", 0.6715, 0.25, 0.1511], ["S", "2e", 0.1354, 0.25, 0.8548], ["S", "2e", 0.5226, 0.25, 0.8723], ["S", "2e", 0.7784, 0.25, 0.4425]], "relaxed_in": "r²SCAN", "starting_structure": "a calculated one from the Alexandria database"}, "ground_state": {"method": "r²SCAN", "program": "dft", "energy_above_hull_meV_per_atom": 12, "magnetic_order": "antiferromagnetic"}, "notes_on_the_results": {"notes": ["The gap of these bands, 0.70 eV, is well under HSE06's, 2.16, but HSE06 can overstate the gaps of such compounds, so either may be the nearer.", "The magnetic cell is twice as large as the crystal's primitive cell. That folds the bands, so the next band can be the same one, brought from another wavevector.", "The remaining notes are on the crystal's structure and ground state.", "In its magnetic order, a distortion strains the crystal by up to 1.4% and shifts atoms by up to 0.06 Å, which is averaged out in the structure that is given."], "on_the_method": {"known_error": "We have no test on magnets or on bands as narrow as its electrons' and holes', whose masses depend strongly on the functional, and whose real carriers often hop as small polarons."}}, "run_times": {"this_property": ["r²SCAN single point with band energies, 6 runs (24 atoms, 84 k-points, spin-polarised): from 47 s (bands at 1 k-point) to 3.9 min (bands at 302 k-points) on 16 vCPUs, summing to 16 min.", "BoltzTraP2, band interpolation and Boltzmann transport (24 atoms, 20 bands, 589 irreducible k-points): 9 s on 4 vCPUs (Intel Xeon).", "Together these used 4.2 vCPU-hours."]}}